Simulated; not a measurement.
{"subject": "InN with C on 6.25% of the In sites (2.0×10²¹ cm⁻³)", "series": ["Dopants on 6.25% of the In sites of InN (2.0×10²¹ cm⁻³)", "C on In in InN"], "host": {"name": "InN", "space_group": "P6_3mc", "conventional_vectors_ang": {"a": [1.774, 3.072, 0.0], "b": [1.774, -3.072, 0.0], "c": [0.0, 0.0, -5.722]}, "about": "Its lattice was relaxed beforehand in our DFT code, with r²SCAN.", "conduction_edge_at": "Γ", "valence_edge_at": "Γ"}, "cell": {"about": "One neutral dopant in a periodic cell with the undoped lattice, so the dopants form an ordered array, all of them substitutional, with no pairs, clusters or compensating defects. It doesn't show whether so much can be dissolved, or how much of it would be active in a real sample. In particular, one neutral dopant can't form a negative DX centre by taking another's electron.", "formula": "In15N16C", "nearest_dopants_apart_ang": 7.1, "vectors_ang": [[3.547, -6.144, 0.0], [-3.547, -6.144, 0.0], [0.0, 0.0, -11.444]]}, "structure": {"method": "r²SCAN in VASP 6.6.1 (our patched build), on a k-mesh of 4×4×4, shifted off Γ, with our own optimiser. PBEsol first relaxed 6 starts with no symmetry in a cell of 72 atoms: the dopant on its site, with its neighbours moved out or in, with a bond broken in either of two ways, and shaken. r²SCAN then relaxed the lowest few there, each with the symmetry that it nearly had, and the best once more with no symmetry and a bond stretched. The lowest, and up to three others that might be lower at this concentration, were then relaxed in this cell. A form with less symmetry is taken only if it's lower by about 0.03 eV. In r²SCAN, a dopant whose valence differs from the replaced atom's began with a moment, and unless one is given lost it, or was lower without it. A hybrid's own relaxation, which wasn't run, might trap a carrier that this leaves free.", "site": "In site, beside 4 N", "point_group": "m", "keeps_the_site's_symmetry": false, "dopant's_move_ang": 0.64, "bonds_ang": ["N 1.385", "N 1.385", "N 1.443", "N 4.229"], "the_replaced_atom's_bonds_ang": ["N 2.161", "N 2.161", "N 2.161", "N 2.171"], "atoms_near_the_dopant_ang": ["C 0.000 0.000 0.000", "N -1.207 -0.251 -0.631", "N 1.207 -0.251 -0.631", "N 0.000 0.336 1.403", "In -1.696 -2.482 -0.254", "In 1.696 -2.482 -0.254", "In -1.757 -0.518 2.536", "In 1.757 -0.518 2.536", "In -1.674 -0.350 -2.959", "In 1.674 -0.350 -2.959"], "other_forms": [{"energy_over_it_eV": 1.43, "site": "In site, beside 4 N", "point_group": "3m", "keeps_the_site's_symmetry": true, "dopant's_move_ang": 0.62, "bonds_ang": ["N 1.415", "N 1.415", "N 1.415", "N 3.220"]}], "notes": ["Here the host is distorted throughout the cell, which changes its bands too."]}, "lattice_strain": {"method": "r²SCAN in VASP 6.6.1 (our patched build): the doped cell's stress, less the undoped cell's and corrected for the plane waves' cutoff and the forces left on its atoms, over the host's stiffness. This is the strain that would free the cell, to first order, averaged over the dopant's orientations. It includes the free carriers' own effect. The bands below are at the undoped lattice, and the gap's further change is the undoped host's under this strain, in r²SCAN.", "known_error": "Against measured lattices, for 17 dopants in Si, Ge, diamond, GaAs, GaSb and two oxides, the median error in the strain over the dopants' density was 0.25 Å³, or 9%, with every sign right, which passed our check. In those oxides, Nb's in SrTiO₃ was 1% too large, and Sn's in In₂O₃ 37% too small. It has no layered host.", "mean_linear_strain_percent": -0.892, "by_axis_percent": {"across c": -0.441, "along c": -1.793}, "linear_strain_over_the_dopants'_density_ang3": -4.45}, "bands": {"method": "Each method is a self-consistent run in VASP 6.6.1 (our patched build) on the structure above, with a Gaussian smearing of 0.08 eV and no spin–orbit coupling. Our own script unfolds its orbitals by projecting them on the host's Bloch states. A doped cell's band edge is where most of the weight of the host's edge state has gone, so the dopant's own states may lie in the gap beyond it. Where the dopant splits degenerate states, an edge or valley is the mean of those that fold onto one k-point of the cell. Changes are from the same cell with no dopant, and an edge's own shift is against the mean potential at the cores of the host's atoms beyond the dopant's neighbours. A share on an atom is that of the weight within all the atoms' spheres. Carriers count as free where over half of their orbital (or 35%, if that gives a whole number of them) lies on the host's few states nearest the edge, or nearly all on its nearest dozen, and the edge itself holds some. Two filled orbitals that share one such state evenly count as one. The plane waves reach 430 eV, with the PAW files C_GW, In_d_GW and N_GW. The undoped host's Fermi surface for that many carriers comes from fine k-meshes of its primitive cell, in the same method, at 0 K, and gives the rigid bands' values. The unfolded band's shift and slope at one pair of k-points then give the values with the dopant, and those with the same carriers in a uniform background in its place. Those points lie away from the array's Bragg planes, on HSE06's surface for the nearest of 0.5, 1, 2 or 3 carriers in the cell. An ordered array also slows an orbital just by mixing in the host's states that it folds nearby, as a random alloy wouldn't. So the slope is divided by that which the same mixture of up to 14 of the nearest would have in the rigid bands. The Fermi level and the edges keep the array's repulsion between those states, except among nearly level ones, whose mean is taken. The optical mass is ne²/ε₀ωp², with ωp unscreened, so a measured plasma edge lies lower by about √ε∞. It has no enhancement by phonons. None of these functionals has the carriers' dynamical screening, which narrows a real doped crystal's gap, and only the hybrid has part of their exchange. The absorption edge is the lowest vertical transition that the carriers don't block, whether or not it's allowed, with no excitons or band tails. The band that holds no carriers is taken to shift as its edge does. The array folds host states near the conduction edge onto each other, and the dopant's self-consistent potential mixes them. The scattering potential is the root-mean-square matrix element between those that first become nearly level, about 1.44 eV from the edge and 0.55 Å⁻¹ apart, times the cell's volume. Where a second band is nearly level at the same wavevector, the mean includes the element with it too, which may be zero by symmetry. In the Born approximation the rate of scattering between them goes as its square. It isn't a mobility, and says nothing of scattering between other states. It's left out where the dopant mixes them strongly with further levels.", "known_error": "The masses missed our check against measured plasma energies: for 10 pairs of host and dopant, HSE06's median error was 32%, and the meta-GGAs' 19 to 34%. In HSE06, Mo in In₂O₃ got no mass, and counts as a miss. P in Ge was within 1%, Sn in In₂O₃ about 10% too light, C in GaAs 45% too heavy, and Nb in SrTiO₃ 65% too light. Two labs' masses for Al in ZnO themselves differ by a factor of 1.8. The rise of the absorption edge, or of the Fermi level over the valence edge, missed our check: for 10 donors in oxides and GaN, HSE06's was always above the measured one, by a median of 0.24 eV, or 82%, and the meta-GGAs' by 0.23 to 0.29 eV. It had the right order in 39 of the 41 pairs of one lab's samples that differ by over 0.05 eV. The gap's narrowing by carriers missed our check: for Si in β-Ga₂O₃ and Zn in GaAs, HSE06 gave only about 12% of that inferred from measurements, and the meta-GGAs about 5%. Which of a dopant's carriers are bound, and its own levels, weren't checked against measurements, and one dopant in a cell can't be a mixture of charge states. Mo on 6.25% of In₂O₃'s In sites has no free electrons here in HSE06, though measured Mo-doped films have 2 to 5×10²⁰ cm⁻³. In our tests on F in ZnO and Al in Si, a cutoff of 620 eV with finer grids moved the meta-GGAs' change of gap, Fermi level and mass by at most 1%. For Al in 54 atoms of Si, a finer k-mesh moved HSE06's by 3%, 1% and under 1%. The array's shape matters. For 147 dopants in two shapes of cell, scaled to one concentration, r²SCAN's change of gap differed by a median of 0.012 eV (28% of it), and for one in ten by over 0.04 eV, or more than its own size. Between two shapes of cell, for 120 donors and acceptors in r²SCAN, the dopant's effect on the Fermi level differed by a median of 0.006 eV (2% of its depth), and for one in ten by over 0.04 eV (9%). Its effect on the mass differed by under 4% of the mass for nine in ten.", "HSE06, a screened hybrid": {"k_mesh": "3×3×3, through Γ", "spin": "It was run without spin.", "outcome": "The dopant mixes so strongly with the host's conduction band that its electrons are neither clearly free nor clearly bound, so they are given no number, Fermi level or mass.", "undoped_gap_eV": 0.668, "conduction_edge": {"note": "It isn't well defined, since the dopant spreads its weight over levels that lie well apart."}, "valence_edge": {"shift_eV": -0.022, "weight_kept_percent": 58, "on_the_dopant_percent": 0.2, "split_between": [{"shift_eV": -0.114, "weight_percent": 15}, {"shift_eV": 0.011, "weight_percent": 43}]}, "conduction_band_at_the_level_that_one_electron_for_each_dopant_would_reach": {"slope_over_the_undoped_band's": 0.88, "with_only_the_seven_nearest_put_down_to_the_array": 0.86, "with_the_array's_own_slowing": 0.85, "weight_kept_percent": 59, "on_the_dopant_percent": 4.5, "mostly_in_its_shell": "p", "on_the_replaced_atom_when_undoped_percent": 2.5}}, "r²SCAN, a meta-GGA": {"k_mesh": "6×6×6, shifted off Γ", "spin": "It was run without spin.", "outcome": "Each dopant gives 1 free electron to the host's conduction band, or 2.0×10²¹ cm⁻³.", "undoped_gap_eV": 0.069, "conduction_edge": {"note": "It isn't well defined, since this method nearly closes the host's gap, so that it mixes with a valence state of the same symmetry."}, "valence_edge": {"shift_eV": -0.003, "weight_kept_percent": 52, "on_the_dopant_percent": 0.2, "split_between": [{"shift_eV": -0.117, "weight_percent": 11}, {"shift_eV": 0.027, "weight_percent": 41}]}, "free_electrons": {"with_the_dopant": {"fermi_level_above_the_valence_edge_eV": 1.751, "absorption_edge's_rise_eV": 1.948, "optical_mass_in_electron_masses": 0.673, "unscreened_plasma_energy_eV": 2.03}, "undoped_in_a_uniform_background": {"fermi_level_above_the_conduction_edge_eV": 2.067, "absorption_edge's_rise_eV": 2.298, "optical_mass_in_electron_masses": 0.577, "unscreened_plasma_energy_eV": 2.19}, "undoped_with_rigid_bands": {"fermi_level_above_the_conduction_edge_eV": 2.065, "absorption_edge's_rise_eV": 2.33, "optical_mass_in_electron_masses": 0.575, "optical_mass_by_axis": {"across c": 0.59, "along c": 0.549}, "unscreened_plasma_energy_eV": 2.19, "states_at_the_fermi_level_per_eV_cm3": 3e+21}, "rigid_bands'_change_with_spin_orbit_coupling": {"fermi_level's_depth_eV": -0.002, "optical_mass_percent": 0}}, "band_at_the_fermi_surface": {"slope_over_the_undoped_band's": 0.85, "with_only_the_seven_nearest_put_down_to_the_array": 0.84, "with_the_array's_own_slowing": 0.83, "weight_kept_percent": 58, "on_the_dopant_percent": 4.4, "mostly_in_its_shell": "p", "on_the_replaced_atom_when_undoped_percent": 2.5}, "notes": ["The dopant's effect on the Fermi level's depth is uncertain, as another method's note shows.", "The mass with the dopant is rough, and may change much with the cell, since the band keeps only 58% of its weight at the sampled k-points."]}, "TASK, a meta-GGA made for band gaps": {"k_mesh": "6×6×6, shifted off Γ", "spin": "It was run without spin.", "outcome": "Each dopant gives 1 free electron to the host's conduction band, or 2.0×10²¹ cm⁻³.", "undoped_gap_eV": 0.585, "gap_change_eV": -0.146, "conduction_edge": {"shift_eV": -0.151, "weight_kept_percent": 82, "on_the_dopant_percent": 1.1}, "valence_edge": {"shift_eV": -0.006, "weight_kept_percent": 58, "on_the_dopant_percent": 0.2, "split_between": [{"shift_eV": -0.106, "weight_percent": 14}, {"shift_eV": 0.028, "weight_percent": 43}]}, "free_electrons": {"with_the_dopant": {"fermi_level_above_the_conduction_edge_eV": 1.751, "fermi_level_above_the_valence_edge_eV": 2.19, "absorption_edge's_rise_eV": 1.877, "optical_mass_in_electron_masses": 0.63, "unscreened_plasma_energy_eV": 2.09}, "undoped_in_a_uniform_background": {"gap_change_eV": -0.103, "fermi_level_above_the_conduction_edge_eV": 2.095, "absorption_edge's_rise_eV": 2.263, "optical_mass_in_electron_masses": 0.525, "unscreened_plasma_energy_eV": 2.29}, "undoped_with_rigid_bands": {"fermi_level_above_the_conduction_edge_eV": 2.061, "absorption_edge's_rise_eV": 2.332, "optical_mass_in_electron_masses": 0.524, "optical_mass_by_axis": {"across c": 0.539, "along c": 0.498}, "unscreened_plasma_energy_eV": 2.3, "states_at_the_fermi_level_per_eV_cm3": 2.7e+21}}, "band_at_the_fermi_surface": {"slope_over_the_undoped_band's": 0.83, "with_only_the_seven_nearest_put_down_to_the_array": 0.82, "with_the_array's_own_slowing": 0.81, "weight_kept_percent": 57, "on_the_dopant_percent": 5.0, "mostly_in_its_shell": "p", "on_the_replaced_atom_when_undoped_percent": 2.4}, "scattering_potential_for_electrons_eV_ang3": 61.0, "notes": ["The dopant's effect on the Fermi level's depth is uncertain. Against the uniform background it's -0.34 eV by the sampled k-points, but -0.21 eV by the two cells' own k-meshes, of a depth of 1.75 eV.", "The mass with the dopant is rough, and may change much with the cell, since the band keeps only 57% of its weight at the sampled k-points."]}, "LAK, a meta-GGA made for gaps and bonding": {"k_mesh": "6×6×6, shifted off Γ", "spin": "It was run without spin.", "outcome": "Each dopant gives 1 free electron to the host's conduction band, or 2.0×10²¹ cm⁻³.", "undoped_gap_eV": 0.349, "gap_change_eV": -0.126, "conduction_edge": {"shift_eV": -0.122, "weight_kept_percent": 80, "on_the_dopant_percent": 0.9}, "valence_edge": {"shift_eV": 0.004, "weight_kept_percent": 57, "on_the_dopant_percent": 0.1, "split_between": [{"shift_eV": -0.095, "weight_percent": 13}, {"shift_eV": 0.034, "weight_percent": 44}]}, "free_electrons": {"with_the_dopant": {"fermi_level_above_the_conduction_edge_eV": 1.737, "fermi_level_above_the_valence_edge_eV": 1.959, "absorption_edge's_rise_eV": 1.87, "optical_mass_in_electron_masses": 0.65, "unscreened_plasma_energy_eV": 2.06}, "undoped_in_a_uniform_background": {"gap_change_eV": -0.041, "fermi_level_above_the_conduction_edge_eV": 2.031, "absorption_edge's_rise_eV": 2.249, "optical_mass_in_electron_masses": 0.556, "unscreened_plasma_energy_eV": 2.23}, "undoped_with_rigid_bands": {"fermi_level_above_the_conduction_edge_eV": 2.016, "absorption_edge's_rise_eV": 2.275, "optical_mass_in_electron_masses": 0.556, "optical_mass_by_axis": {"across c": 0.568, "along c": 0.532}, "unscreened_plasma_energy_eV": 2.23, "states_at_the_fermi_level_per_eV_cm3": 2.9e+21}}, "band_at_the_fermi_surface": {"slope_over_the_undoped_band's": 0.85, "with_only_the_seven_nearest_put_down_to_the_array": 0.84, "with_the_array's_own_slowing": 0.83, "weight_kept_percent": 58, "on_the_dopant_percent": 4.5, "mostly_in_its_shell": "p", "on_the_replaced_atom_when_undoped_percent": 2.6}, "scattering_potential_for_electrons_eV_ang3": 56.0, "notes": ["The dopant's effect on the Fermi level's depth is uncertain. Against the uniform background it's -0.29 eV by the sampled k-points, but -0.17 eV by the two cells' own k-meshes, of a depth of 1.74 eV.", "The mass with the dopant is rough, and may change much with the cell, since the band keeps only 58% of its weight at the sampled k-points."]}, "agreement": "The methods that give one agree on the number of free carriers. At the undoped lattice the gap narrows in TASK and LAK. Against the rigid bands', the optical mass rises in r²SCAN, TASK and LAK."}, "run_times": ["PBEsol relaxation of a doped cell in VASP, 6 runs (72 atoms): 613 to 1,028 s each on 8 vCPUs (AMD EPYC, Intel Xeon).", "r²SCAN relaxation of a doped cell in VASP, 4 runs (72 atoms): 2,433 to 6,334 s each on 32 vCPUs (AMD EPYC, Intel Xeon).", "r²SCAN relaxation of a doped cell in VASP, 2 runs (32 atoms): 1,235 to 3,294 s each on 16 vCPUs (AMD EPYC, Intel Xeon).", "r²SCAN bands of the doped cell in VASP (32 atoms): 891 s on 32 vCPUs (AMD EPYC).", "r²SCAN stress of the doped cell in VASP (32 atoms): 1,378 s on 32 vCPUs (AMD EPYC).", "r²SCAN stress of the undoped cell in VASP (32 atoms): 768 s on 16 vCPUs (AMD EPYC).", "r²SCAN bands of the undoped cell in VASP (32 atoms): 674 s on 16 vCPUs (AMD EPYC).", "r²SCAN bands of the undoped cell with carriers in a uniform background in VASP (32 atoms): 602 s on 16 vCPUs (AMD EPYC).", "TASK bands of the doped cell in VASP (32 atoms): 929 s on 32 vCPUs (Intel Xeon).", "TASK bands of the undoped cell in VASP (32 atoms): 733 s on 16 vCPUs (Intel Xeon).", "TASK bands of the undoped cell with carriers in a uniform background in VASP (32 atoms): 827 s on 16 vCPUs (Intel Xeon).", "LAK bands of the doped cell in VASP (32 atoms): 1,052 s on 32 vCPUs (Intel Xeon).", "LAK bands of the undoped cell in VASP (32 atoms): 592 s on 16 vCPUs (AMD EPYC).", "LAK bands of the undoped cell with carriers in a uniform background in VASP (32 atoms): 503 s on 16 vCPUs (AMD EPYC).", "HSE06 bands of the doped cell in VASP (32 atoms): 5,417 s on 32 vCPUs (AMD EPYC).", "HSE06 bands of the undoped cell in VASP (32 atoms): 4,806 s on 32 vCPUs (AMD EPYC).", "HSE06 bands of the undoped cell with carriers in a uniform background in VASP (32 atoms): 5,052 s on 32 vCPUs (AMD EPYC)."]}